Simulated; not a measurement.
{"formula": "CsBi3Se5", "space_group": "Pnma", "property": "an insulator's quasiparticle gap, with spin–orbit coupling", "method": {"name": "G₀W₀ with spin–orbit coupling, starting from the crystal as relaxed in r²SCAN+rVV10", "program": "dft", "run_in": "G₀W₀ with spin–orbit coupling", "as_run": ["G₀W₀ from r²SCAN, by the DFT code, on the structure that r²SCAN+rVV10 relaxed in the DFT code, with the screening's full dependence on frequency and without phonons. Each band edge is then moved as spin–orbit coupling moves it in r²SCAN."], "by_quantity": ["band gap, least direct gap: G₀W₀ from r²SCAN, plus r²SCAN's shift by spin–orbit coupling"], "in_general": "One step of many-body perturbation theory corrects the band edges, usually r²SCAN's. With elements beyond Ni, each then moves as spin–orbit coupling moves it in r²SCAN. Excitons and phonons are left out. On 23 heavy-atom crystals it missed measured gaps by 0.2 eV on average and 0.9 at worst, mostly too wide. Beyond those, CsF's was 0.8 too narrow. Copper's filled d levels make gaps about 1 eV too narrow, probably partly because our basis is incomplete. The DFT code calculates the quasiparticle levels, and r²SCAN's with and without the coupling. Our own scripts extrapolate the first in plane waves and k-points, interpolate them onto the crystal's denser bands, and add the coupling's effect.", "caveats": ["No parameter was fitted to measurement, but r²SCAN is G₀W₀'s usual start here because it came nearest to measured gaps in tests, which may have included this crystal."]}, "notes": ["G₀W₀ from r²SCAN, by the DFT code, on the structure that r²SCAN+rVV10 relaxed in the DFT code, with the screening's full dependence on frequency and without phonons. Each band edge is then moved as spin–orbit coupling moves it in r²SCAN."], "structure": {"cell": {"a": 22.584, "b": 4.148, "c": 12.421}, "sites": [["Cs", "4c", 0.2124, 0.25, 0.0108], ["Bi", "4c", 0.0252, 0.25, 0.1369], ["Bi", "4c", 0.1237, 0.25, 0.6968], ["Bi", "4c", 0.4254, 0.25, 0.9078], ["Se", "4c", 0.0623, 0.25, 0.9151], ["Se", "4c", 0.1558, 0.25, 0.4733], ["Se", "4c", 0.3004, 0.25, 0.2541], ["Se", "4c", 0.387, 0.25, 0.695], ["Se", "4c", 0.4805, 0.25, 0.1392]], "relaxed_in": "r²SCAN+rVV10", "starting_structure": "a measured one from the Crystallography Open Database"}, "values": {"band_gap_by_G₀W₀_plus_r²SCAN's_shift_by_spin–orbit_coupling_in_eV": 1.08, "least_direct_gap_by_G₀W₀_plus_r²SCAN's_shift_by_spin–orbit_coupling_in_eV": 1.21, "excess_of_the_least_direct_gap_over_the_band_gap_by_G₀W₀_plus_r²SCAN's_shift_by_spin–orbit_coupling_in_eV": 0.12}, "notes_on_the_results": {"notes": ["Band gap in G₀W₀, with spin–orbit coupling: 1.08 eV, indirect, from a point near k = (0, 0.17, 0.25) to the zone-boundary point k = (0, 0, 0.5). At their nearest, the two edges' k-points lie 0.28 Å⁻¹ apart. The least direct gap is 1.21 eV, at the zone-boundary point k = (0.5, 0, 0.5). Here k is in the reciprocal axes of the conventional cell. Without the coupling the band gap is 1.64 eV. The steps and the error that follow are of that gap.", "In r²SCAN without rVV10, G₀W₀'s two edge states lie 1.27 eV apart. With bare exact exchange in place of r²SCAN's exchange and correlation they would lie 5.7 eV apart, so screening takes back 4.1 eV. The quasiparticles' weights Z are 0.76 at the top and 0.79 at the bottom.", "Convergence: 12 k-points, with the screening and the empty bands cut off at 100 eV, give an unconverged 1.53 eV. Extrapolating the mesh, from 6 and 12 points, changes that by −0.01 eV. Extrapolating the basis, by runs with harder PAW files and cutoffs of up to 260 eV on a coarser mesh, and by a remainder that is fitted to higher cutoffs in small cells, changes it by +0.11 eV. The numerical error is about ±0.06 eV, mostly from the basis."], "on_the_method": {"caveats": ["The numerical error is about ±0.06 eV, mostly from the basis."], "uncertainty_of_the_calculation": {"band gap": "0.06 eV"}}}, "run_times": {"this_calculation": ["G₀W₀@r²SCAN quasiparticle energies with their ground state, 6 runs (36 atoms): from 89 s (3 k-points, 2,910 bands, 100 eV screening cutoff) to 15 min (2 k-points, 11,394 bands, 260 eV screening cutoff) on 60 vCPUs (AMD EPYC), summing to 36 min.", "G₀W₀@r²SCAN quasiparticle energies with their ground state (36 atoms, 2 k-points, 2,910 bands, 100 eV screening cutoff): 94 s on 16 vCPUs (AMD EPYC).", "r²SCAN+rVV10 single point with band energies, 3 runs (36 atoms, 10 k-points, bands at 2 k-points): 31 to 43 s each on 16 vCPUs (Intel Xeon), summing to 1.9 min.", "r²SCAN single point (36 atoms, 10 k-points): 27 s on 4 vCPUs (AMD EPYC).", "r²SCAN single point (36 atoms, 42 k-points): 28 s on 16 vCPUs (AMD EPYC).", "r²SCAN single point with band energies, 6 runs (36 atoms, 10 k-points): from 14 s (bands at 6 k-points) to 98 s (bands at 50 k-points) on 16 vCPUs, summing to 5.2 min.", "r²SCAN single point with band energies (36 atoms, 10 k-points, bands at 2 k-points): 40 s on 4 vCPUs (AMD EPYC).", "r²SCAN+SOC single point with band energies (36 atoms, 10 k-points, with a search for the band edges over many further k-points): 2.3 min on 16 vCPUs (Intel Xeon).", "Together these used 39 vCPU-hours."]}}